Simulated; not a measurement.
{"formula": "MgNi2As2", "space_group": "C2/m", "property": "Bader charges", "method": {"name": "r²SCAN, with Bader's analysis of the density", "program": "our DFT code", "known_error": "In our tests on over 100 crystals, our DFT code's and VASP's mean charges of an element differed by 0.01 e in the median, and by about 0.3 e at most, in perchlorates, where our DFT code's match a calculation with all the electrons."}, "notes": ["A Bader charge is not an oxidation state: in a salt it's usually smaller, and in an alloy it also counts how the atoms share the space.", "Our own script averages the atoms' charges, and gives any maximum of the density on a bond between two like atoms of a non-metal or metalloid to those atoms.", "Electrons between the atoms, as in an electride, count as an atom's unless the density has a maximum there."], "structure": {"cell": {"a": 5.245, "b": 6.249, "c": 5.158, "beta": 114.62}, "sites": [["Mg", "2a", 0, 0, 0], ["Ni", "4h", 0, 0.2056, 0.5], ["As", "4i", 0.3994, 0, 0.7313]], "relaxed_in": "r²SCAN", "starting_structure": "a calculated one from the Alexandria database"}, "values": {"mean_charges_e": {"Mg": 1.63, "Ni": -0.22, "As": -0.6}, "mean_basin_volumes_Å3": {"Mg": 6.8, "Ni": 14.2, "As": 20.8}}, "ground_state": {"method": "r²SCAN", "program": "our DFT code", "energy_above_hull_meV_per_atom": 121, "magnetic_order": "none"}, "run_times": {"this_property": ["Our DFT code, r²SCAN single point with Bader charges (5 atoms, 1,152 k-points): 17 s on 4 vCPUs (AMD EPYC)."]}}